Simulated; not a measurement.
{"formula": "Sr12Co10O27", "space_group": "P1", "property": "relaxed structure and formation energy", "method": {"name": "r²SCAN+U (U = 2.3 eV on Co)", "program": "dft", "known_error": "On oxides and halides with a U in our tests, it missed measured formation enthalpies by 0.03 eV per atom and volumes by 1% on average. Its competing phases and elements may have used any of our builds. Put on one zero, their energies agreed within 0.13 meV per atom in nine of ten, but about one magnetic run in fifty ended in another state."}, "notes": ["DFT took every step of the relaxation. No distortion of lower symmetry was looked for, except any that an order of spins or orbitals brings, so the crystal may be unstable against one.", "The hull is built from a list of measured and predicted phases of these elements, in the same method. Most of those were relaxed by a learned potential and then loosely by DFT, which in a few left the potential's cell as it was.", "The energies of the metals with a U, and of O₂, F₂ and Cl₂, each have a shift that is fitted to measured formation enthalpies.", "A label such as Sr1 counts that element's sites, in the structure's order.", "The formation energy is relative to fcc Sr (ferromagnetic in r²SCAN, unlike the real metal; the moments lower that metal by about 8 meV per Sr atom), Co's fitted energy and O₂'s fitted energy.", "Our list of phases has no other structure of this formula, so none was compared.", "The relaxed crystal is itself among the listed phases, one from the Materials Project.", "In our tests on oxides, the gap in r²SCAN with a U missed measured ones by 0.5 eV on average, and was about as often too wide as too narrow.", "r²SCAN+U can choose the wrong magnetic order, or give one to a crystal that really has none."], "caution": "Some of these results are doubtful; see the notes after them.", "structure": {"cell": {"a": 9.384, "b": 9.422, "c": 10.043, "alpha": 90.31, "beta": 117.68, "gamma": 119.58}, "sites": [["Sr", "1a", 0, 0, 0], ["Sr", "1a", 0.0051, 0.4994, 0.499], ["Sr", "1a", 0.187, 0.9157, 0.7448], ["Sr", "1a", 0.1836, 0.4097, 0.2489], ["Sr", "1a", 0.3546, 0.137, 0.5079], ["Sr", "1a", 0.374, 0.649, 0.0143], ["Sr", "1a", 0.4484, 0.5478, 0.7365], ["Sr", "1a", 0.465, 0.055, 0.2408], ["Sr", "1a", 0.627, 0.2708, 0.0093], ["Sr", "1a", 0.6368, 0.7833, 0.4992], ["Sr", "1a", 0.8191, 0.6968, 0.2562], ["Sr", "1a", 0.8214, 0.1841, 0.7461], ["Co", "1a", 0.0343, 0.6674, 0.0599], ["Co", "1a", 0.2176, 0.2524, 0.8336], ["Co", "1a", 0.2221, 0.7573, 0.3379], ["Co", "1a", 0.4066, 0.3446, 0.1238], ["Co", "1a", 0.4142, 0.849, 0.6267], ["Co", "1a", 0.6022, 0.4417, 0.4131], ["Co", "1a", 0.6045, 0.9423, 0.9163], ["Co", "1a", 0.7936, 0.5439, 0.6909], ["Co", "1a", 0.8227, 0.0452, 0.2128], ["Co", "1a", 1.0014, 0.1475, 0.5358], ["O", "1a", 0.1133, 0.3567, 0.6903], ["O", "1a", 0.1258, 0.8725, 0.2023], ["O", "1a", 0.1596, 0.3112, 0.9812], ["O", "1a", 0.1656, 0.8128, 0.4823], ["O", "1a", 0.2848, 0.7085, 0.1919], ["O", "1a", 0.2869, 0.2105, 0.6931], ["O", "1a", 0.3015, 0.1351, 0.9798], ["O", "1a", 0.307, 0.6416, 0.4789], ["O", "1a", 0.3432, 0.7419, 0.7685], ["O", "1a", 0.3442, 0.2417, 0.272], ["O", "1a", 0.4778, 0.4522, 0.9816], ["O", "1a", 0.4798, 0.9542, 0.4807], ["O", "1a", 0.5118, 0.5509, 0.2694], ["O", "1a", 0.521, 0.0605, 0.7715], ["O", "1a", 0.5343, 0.9839, 0.0565], ["O", "1a", 0.5391, 0.4902, 0.5593], ["O", "1a", 0.6567, 0.3799, 0.2692], ["O", "1a", 0.6606, 0.8818, 0.768], ["O", "1a", 0.7095, 0.838, 0.06], ["O", "1a", 0.71, 0.3383, 0.5707], ["O", "1a", 0.8219, 0.9435, 0.37], ["O", "1a", 0.8553, 0.6512, 0.5461], ["O", "1a", 0.8564, 0.1463, 0.0601], ["O", "1a", 0.9583, 0.5444, 0.1813], ["O", "1a", 0.9657, 0.047, 0.6878], ["O", "1a", 0.9941, 0.2504, 0.3775], ["O", "1a", 0.9726, 0.712, 0.8752]], "relaxed_in": "r²SCAN+U (U = 2.3 eV on Co)", "before_relaxation": {"source": "a calculated one from the Materials Project", "space_group": "P1", "cell": {"a": 9.567, "b": 9.62, "c": 10.186, "alpha": 90.41, "beta": 117.33, "gamma": 119.53}, "sites": [["Sr", "1a", 0, 0, 0], ["Sr", "1a", 0.0005, 0.4968, 0.4986], ["Sr", "1a", 0.1765, 0.9079, 0.7362], ["Sr", "1a", 0.1786, 0.4108, 0.2414], ["Sr", "1a", 0.3662, 0.1434, 0.5139], ["Sr", "1a", 0.3743, 0.6476, 0.0138], ["Sr", "1a", 0.4439, 0.5513, 0.7326], ["Sr", "1a", 0.4577, 0.0525, 0.2313], ["Sr", "1a", 0.6213, 0.2695, 0.0026], ["Sr", "1a", 0.6381, 0.7824, 0.4951], ["Sr", "1a", 0.8177, 0.6962, 0.247], ["Sr", "1a", 0.8219, 0.1826, 0.7401], ["Co", "1a", 0.036, 0.669, 0.0552], ["Co", "1a", 0.2209, 0.2508, 0.8284], ["Co", "1a", 0.2349, 0.7646, 0.3458], ["Co", "1a", 0.4094, 0.3479, 0.1207], ["Co", "1a", 0.4121, 0.8499, 0.6223], ["Co", "1a", 0.5944, 0.438, 0.3993], ["Co", "1a", 0.6004, 0.9417, 0.9133], ["Co", "1a", 0.7955, 0.5467, 0.6896], ["Co", "1a", 0.8227, 0.0469, 0.2088], ["Co", "1a", 0.9943, 0.1476, 0.5305], ["O", "1a", 0.1026, 0.3535, 0.6776], ["O", "1a", 0.1228, 0.8702, 0.1943], ["O", "1a", 0.163, 0.3135, 0.9789], ["O", "1a", 0.1673, 0.8201, 0.486], ["O", "1a", 0.2853, 0.7121, 0.1847], ["O", "1a", 0.2929, 0.2139, 0.6943], ["O", "1a", 0.3029, 0.1325, 0.9852], ["O", "1a", 0.303, 0.6375, 0.479], ["O", "1a", 0.3257, 0.7351, 0.7537], ["O", "1a", 0.3389, 0.2426, 0.269], ["O", "1a", 0.4907, 0.4595, 0.9872], ["O", "1a", 0.499, 0.9648, 0.4886], ["O", "1a", 0.5059, 0.5571, 0.254], ["O", "1a", 0.519, 0.0612, 0.7623], ["O", "1a", 0.5361, 0.982, 0.0567], ["O", "1a", 0.5497, 0.4969, 0.5761], ["O", "1a", 0.6537, 0.3729, 0.2563], ["O", "1a", 0.6542, 0.8771, 0.7611], ["O", "1a", 0.7137, 0.8369, 0.0617], ["O", "1a", 0.7225, 0.3442, 0.5835], ["O", "1a", 0.8276, 0.9474, 0.3662], ["O", "1a", 0.8486, 0.6493, 0.5406], ["O", "1a", 0.8696, 0.1523, 0.0657], ["O", "1a", 0.9368, 0.5296, 0.1487], ["O", "1a", 0.9534, 0.0383, 0.6741], ["O", "1a", 0.9899, 0.249, 0.3735], ["O", "1a", 0.9959, 0.7172, 0.8719]]}}, "values": {"formation_energy_eV_per_atom": -2.176, "energy_above_hull_meV_per_atom": 12, "band_gap_eV": 1.05, "density_g_per_cm3": 5.28, "volume_Å3_per_atom": 13.29, "magnetic_order": "ferrimagnetic", "kind_of_order_is_decided_in_this_method": true, "net_moment_μB_per_formula_unit": 0.0, "dimensions_of_bonding": 3, "is_polar": true, "nearest_neighbours_Å": {"Co–O": 1.79, "Sr–O": 2.42}, "neighbours": {"Sr1, Sr2 and Sr3": "9 O at 2.47 to 3.07 Å", "Sr4, Sr10 and Sr11": "9 O at 2.49 to 3.04 Å", "Sr5, Sr9 and Sr12": "8 O at 2.42 to 3.06 Å", "Sr6, Sr7 and Sr8": "8 O (7 at 2.42 to 2.74 and 1 at 3.15 to 3.19 Å) and 2 Co at 3.06 to 3.18 Å [more O from 3.54 Å]", "Co1 and Co8": "4 O at 1.79 to 1.93 Å and 1 Co at 2.35 to 2.36 Å [CoO₄, with angles of 88 to 149°]", "Co2, Co4, Co5 and Co7": "6 O at 1.90 to 1.96 Å [CoO₆ octahedron, angles 82 to 100°]", "Co3 and Co6": "6 O at 1.90 to 2.02 Å and 1 Co at 2.35 to 2.36 Å [CoO₆ octahedron, angles 82 to 99°]", "Co9 and Co10": "5 O at 1.85 to 2.15 Å [distorted CoO₅ square pyramid]", "O1, O6 and O19": "2 Co at 1.91 to 2.12 Å (77 to 82° apart) and 4 Sr (3 at 2.42 to 2.75 and 1 at 3.06 to 3.16 Å)", "O2, O3, O4, O7, O8, O9, O10, O11, O12, O13, O14, O18 and O22": "2 Co at 1.90 to 1.96 Å (75 to 80° apart) and 4 Sr at 2.48 to 2.96 Å", "O5, O16, O20, O23, O24 and O25": "2 Co at 1.83 to 2.02 Å (75 to 83° apart) and 4 Sr at 2.46 to 3.19 Å", "O15": "2 Co at 1.92 and 2.15 Å (76° apart) and 4 Sr (3 at 2.42 to 2.67 and 1 at 3.04 Å)", "O17": "2 Co at 1.91 and 1.95 Å (79° apart) and 4 Sr (1 at 2.57, 1 at 2.60 and 2 at 2.64 Å)", "O21 and O26": "2 Co at 1.85 to 1.87 Å (95 to 96° apart) and 2 Sr at 2.55 to 2.57 Å", "O27": "2 Co at 1.79 Å (122° apart) and 2 Sr at 2.82 and 2.85 Å"}, "shortest_distances_of_other_pairs_Å": {"Sr–Sr": 3.36}, "lowest_mixture_of_other_formulas": [{"formula": "Sr3Co2O6", "space_group": "R-3c", "share_of_atoms": 0.786, "formation_energy_eV_per_atom": -2.286, "structure_is_from": "the Materials Project"}, {"formula": "SrCo2O4", "space_group": "Pmmn", "share_of_atoms": 0.214, "formation_energy_eV_per_atom": -1.83, "structure_is_by_analogy": true}], "energy_above_that_mixture_meV_per_atom": 12}, "notes_on_the_results": {"notes": ["Through its 8 to 9 O, each Sr shares faces with 3 to 4 Sr and 3 Co, edges with 4 to 5 Sr and 1 to 2 Co, and corners with 4 Sr and 5 Co. Through its 4 to 6 O, each Co shares faces with 0 to 6 Sr and 1 to 2 Co, edges with 0 to 5 Sr and 0 to 1 Co, and corners with 6 Sr and 0 to 1 Co (Co–O–Co 122°).", "Started from a learned potential's guess instead, DFT ends with 6 of the 49 atoms over 0.15 Å from the places that are given, by up to 0.26 Å for O, in a cell that is strained by up to 2%. That is 2339 meV higher for all 49 atoms together, or 48 meV per atom.", "Its opposed Co moments are equal, as in an antiferromagnet, and it counts as ferrimagnetic only because no symmetry relates their sites.", "Occupations of the d shells' natural orbitals, out of 1 for each spin, with U = 2.3 eV on Co: Co1, majority 1.00 × 2, 0.99 × 2, 0.96 and minority 0.99, 0.43, 0.30, 0.24, 0.19; Co2, 0.99 × 3, 0.35, 0.34 in both spins; Co3, majority 1.00, 0.99 × 2, 0.36, 0.34 and minority 0.99 × 2, 0.93, 0.37, 0.36; Co4, 1.00, 0.99 × 2, 0.35, 0.34 in both spins. Other sites are left out.", "The electrons with a U may settle in several states, and this is the lowest that a search found in this cell.", "Whether the band gap is direct is left open, since the calculated cell is nearly 2 copies of a smaller one, whose bands it folds together."]}, "run_times": {"relaxation_and_ground_state": ["The learned potential PET-OMat, first guess at the structure, which DFT may not use (49 atoms): 14 s on 4 vCPUs (AMD EPYC).", "r²SCAN+U single point, 129 runs: from 26 s (49 atoms, 3×3×3 k-mesh, light settings) to 13 min (49 atoms, 48 k-points, spin-polarised, light settings) on 16 vCPUs, summing to 7.6 h.", "r²SCAN+U single point, 18 runs (49 atoms): from 1.7 min (3×3×3 k-mesh, light settings) to 23 min (3×3×3 k-mesh, spin-polarised) on 4 vCPUs, summing to 2.3 h.", "r²SCAN+U single point, 5 runs (49 atoms, spin-polarised): from 4 s (12 k-points, light settings) to 13 s (4×4×4 k-mesh) on one H100 GPU, summing to 50 s.", "r²SCAN+U search for the lowest filling of the orbitals, with its SCF unconverged, 2 runs (49 atoms, spin-polarised, light settings): 17 min (8 k-points) and 18 min (4 k-points) on 4 vCPUs.", "r²SCAN+U single point, 2 runs (49 atoms, 3×3×3 k-mesh, spin-polarised): 4.2 to 8.1 min each on 16 vCPUs.", "r²SCAN+U relaxation, with its SCF unconverged (49 atoms, 4×4×4 k-mesh, spin-polarised): 97 s on one H100 GPU.", "r²SCAN+U relaxation, with its SCF unconverged (49 atoms, 3×3×3 k-mesh, spin-polarised): 14 min on 16 vCPUs (AMD EPYC).", "r²SCAN+U relaxation (49 atoms, 4×4×4 k-mesh, spin-polarised, 32 steps): 81 min on one H100 GPU.", "r²SCAN+U relaxation (49 atoms, 3×3×3 k-mesh, spin-polarised, 12 steps): 51 min on 32 vCPUs (AMD EPYC).", "r²SCAN+U search for the lowest filling of the orbitals, 3 runs (49 atoms, spin-polarised, light settings): from 6.2 min (8 k-points) to 60 min (4 k-points) on 16 vCPUs, summing to 1.7 h.", "r²SCAN+U search for the lowest filling of the orbitals (49 atoms, 8 k-points, spin-polarised, light settings): 22 min on 4 vCPUs (Intel Xeon Platinum 8124M).", "r²SCAN+U relaxation, 13 runs: from 30 s (49 atoms, 36 k-points, 2 steps) to 22 min (98 atoms, 18 k-points, spin-polarised, 12 steps) on 16 vCPUs, summing to 1.9 h.", "r²SCAN+U relaxation (49 atoms, 3×3×3 k-mesh, spin-polarised, 14 steps): 21 s on one H100 GPU.", "r²SCAN+U single point with band energies, 2 runs (49 atoms, 4×4×4 k-mesh, spin-polarised): 9 s (bands at 38 k-points) and 13 s (bands at 97 k-points) on one H100 GPU.", "Together these used 227 vCPU-hours and 85 min of an H100."]}}